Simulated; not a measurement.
{"material": "amorphous Mo₈₀Si₂₀", "nominal_atomic_percent": {"Mo": 80, "Si": 20}, "how_its_cells_were_made": "The learned potential PET-MAD-S 1.6 cooled 6 melts of about 100 atoms (starting temperature 2400 to 2800 K) at 27 to 30 K/ps, with its pressure corrected to DFT's, to 45% of their starting temperature, and then to 300 K in a few ps. VASP, in r²SCAN at one k-point, without spin, then relaxed each glass's atoms and volume at 0 K. So fast a quench leaves more disorder than a real glass has, and the composition may really crystallise or unmix.", "cell": "Number 2 of 6. One cell's values scatter about the glass's.", "atoms_in_the_cell": {"Mo": 80, "Si": 20}, "structure": {"method": "A learned potential's quench, relaxed in r²SCAN by VASP.", "cubic_cell_side_angstrom": 11.538, "positions_angstrom": {"Mo": [[3.03, 8.14, 5.45], [6.3, 4.8, 1.88], [1.11, 5.91, 1.44], [3.98, 9.09, 7.68], [9.26, 3.69, 5.47], [3.05, 7.75, 0.24], [4.75, 3.15, 3.42], [8.2, 1.32, 10.42], [5.04, 4.4, 8.49], [0.0, 10.81, 7.35], [8.55, 10.3, 9.64], [10.61, 5.03, 10.91], [1.29, 3.52, 0.54], [2.82, 5.69, 4.31], [3.63, 5.46, 1.67], [5.45, 6.82, 6.47], [8.59, 8.67, 0.68], [1.84, 10.16, 1.22], [7.09, 2.22, 7.96], [7.87, 6.22, 11.2], [3.16, 6.27, 7.42], [0.75, 5.94, 8.63], [5.19, 9.57, 5.1], [0.07, 1.45, 2.04], [10.16, 6.74, 6.37], [1.04, 7.9, 3.13], [4.63, 11.39, 2.6], [10.49, 3.84, 2.15], [9.66, 8.43, 3.7], [8.95, 1.28, 1.54], [1.48, 1.04, 11.06], [11.53, 5.56, 4.04], [0.48, 7.62, 10.87], [9.7, 2.72, 8.56], [9.43, 9.03, 7.08], [6.74, 2.31, 5.41], [0.91, 8.41, 7.73], [5.24, 6.69, 3.7], [6.72, 9.2, 7.64], [5.69, 7.39, 0.72], [7.77, 10.28, 5.07], [1.46, 1.53, 7.89], [6.9, 0.58, 3.4], [6.32, 1.96, 1.17], [10.34, 11.0, 0.22], [3.91, 2.85, 0.84], [1.89, 3.64, 2.99], [2.64, 10.96, 6.53], [4.42, 1.86, 7.46], [8.38, 3.79, 0.53], [11.36, 10.66, 2.98], [9.44, 1.4, 4.25], [1.78, 10.14, 9.99], [0.18, 4.06, 6.75], [5.12, 6.92, 9.39], [7.65, 4.3, 9.48], [2.52, 1.18, 2.46], [2.73, 5.29, 10.3], [10.03, 6.44, 1.54], [3.69, 8.34, 2.79], [4.62, 4.12, 5.87], [6.5, 9.18, 2.78], [0.82, 0.63, 4.91], [6.09, 11.45, 9.15], [0.54, 3.39, 9.49], [6.86, 4.98, 4.43], [0.39, 9.08, 5.26], [4.13, 0.37, 11.44], [7.02, 10.81, 0.45], [7.65, 6.7, 8.09], [4.68, 9.47, 10.12], [7.56, 7.66, 5.24], [4.35, 0.92, 4.95], [8.62, 0.21, 7.37], [3.23, 2.67, 9.89], [2.46, 2.64, 5.37], [2.49, 10.37, 3.93], [5.42, 4.63, 11.06], [9.71, 7.38, 9.43], [10.83, 0.58, 9.39]], "Si": [[2.58, 3.85, 7.74], [7.09, 8.39, 10.13], [6.04, 11.52, 6.63], [10.12, 10.78, 5.27], [7.09, 4.54, 6.88], [11.04, 8.81, 1.33], [10.91, 9.56, 9.49], [10.51, 2.36, 11.29], [8.75, 10.51, 2.56], [10.67, 1.62, 6.58], [4.64, 9.68, 0.95], [1.08, 6.57, 5.98], [9.87, 5.12, 8.27], [2.66, 7.76, 9.4], [9.15, 5.89, 4.11], [7.84, 3.07, 3.08], [5.76, 2.24, 10.21], [3.45, 0.12, 8.98], [7.63, 6.96, 2.5], [11.48, 2.98, 4.41]]}}, "density": {"method": "The volume that VASP's r²SCAN gave after the learned potential's quench.", "known_error": "Against 31 measured amorphous metals it was 3% high on average, and its root-mean-square error in a change was 9%.", "g_per_cm3": 8.91}, "resistivity": {"method": "Calculated by the Kubo–Greenwood formula, in r²SCAN without spin, by our plane-wave PAW DFT code, at 500 eV on a shifted 3×3×3 mesh. The formula's delta function is broadened to a half-width of 0.1 eV at 1/e of its height. The conductivity is averaged over the axes. The structure is VASP's relaxed one, with no thermal motion, so the temperature enters only by the Fermi function. Spin–orbit coupling, localisation beyond the cell, and a real sample's impurities, voids and surfaces are left out.", "known_error": "It narrowly missed our bar on 93 measured amorphous metals with under 40% of Mn, Fe and Co. It was about 10% low on average, and the root-mean-square error of the logarithm was 26% (32% among films), against 53% for one constant. By a split made afterwards, the 71 that are based on transition metals give 21% against 28%, with 83% of clearly different pairs in the right order, where our bar is 85%. All ten that measure over 300 µΩ cm came out at 0.4 to 0.7 of that. Only one of the 93 held nitrogen, and none was a boride or phosphide of an early transition metal.", "cautions": ["Some of these results are doubtful; see the notes after them."], "at_300_k_microohm_cm": 137.0, "at_other_broadenings_microohm_cm": {"0.05 eV": 148.0, "0.2 eV": 132.0, "0.4 eV": 128.0}, "notes_on_the_results": {"cautions": ["In this cell, the program found no broadening at which the conductivity is level at 300 K.", "Among the checked alloys that were calculated at 100 to 200 µΩ cm, one constant did as well as this method (22%), so a small difference from another such alloy may not be real."]}}, "density_of_states": {"method": "Our sums over the same levels, in r²SCAN without spin, by our plane-wave PAW DFT code, each broadened by exp(−x²/s²) with s = 0.15 eV, and counting both spins.", "known_error": "It wasn't checked against measurements. A measured Sommerfeld coefficient is larger than the bare one, by the electrons' coupling to vibrations and spins.", "at_the_fermi_level_per_ev_and_atom": 0.68}, "run_times": ["r²SCAN ground state and Kubo–Greenwood sums in our DFT code (100 atoms): 315 s on 16 vCPUs (AMD EPYC)."]}